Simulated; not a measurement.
{"what": "Modifying a surface, as before an etch: OH replaced by Br, on amorphous HfO₂ with 6.7 OH per nm²", "coverage": "2 exchanges in the cell, which is 1.7 per nm²", "series": "The coverage changes, through 1, 2, 4, 6 and 8 in the cell.", "method": "Plane-wave PAW DFT in our DFT code, with a smooth cutoff centred on 570 eV, a Γ-centred 2×2 mesh, a dipole correction, and Gaussian smearing of 0.02 eV, extrapolated to zero. Slabs and gases were relaxed in r²SCAN+rVV10. RPBE, rev-vdW-DF2 and HSE06 are single points on the r²SCAN+rVV10 structures and lattice, and of those only rev-vdW-DF2 has dispersion. The cell keeps the untreated lattice, so a modified layer can be strained. Energies have no zero-point, thermal or spin–orbit terms, and none is a barrier. Each slab's energy had a search for lower electronic states, spin-polarised ones included (a lighter one in HSE06). Each gas is the lowest of a few shapes, in each functional's own lowest spin, which needn't be the measured ground state.", "starting_surface": "Hf₂₈H₁₄O₆₃, over 119.5 Å². The slab was cut from a glass that the learned potential PET-MAD-S 1.6 quenched from the melt, and that r²SCAN+rVV10 relaxed to zero stress. Its lower part is held, and carries three split water molecules. That potential placed the water, and annealed the slab, and r²SCAN+rVV10 then chose among several forms. This is one patch of 1.2 nm² of one glass, whose sites differ from each other and from other patches'.", "search": "Basin hopping with short anneals, on the learned potentials PET-MAD-XS and PET-MAD-S (1.6), which have no spin, tried 4,927 structures, with the added atoms on the surface, in its bonds and beneath it. The lowest structures with other added elements were also tried here, first on a learned potential. The surface's own atoms could move, but none was added or lost beyond the exchange, which fixes only the net composition. A structure didn't count if a molecule had come off (but for a hydride that hydrogen bonds hold), if two like added atoms had bonded, if one lay among the held atoms, or if it stood over 6 Å above the starting top. DFT calculated 16 of them and relaxed 15, with PET-MAD-S choosing the optimiser's steps. The lowest in this cell needn't be the real surface's form, nor one that it can reach.", "known_errors": "This surface's values haven't been checked against measurements. On elemental metals, r²SCAN+rVV10 overbound 14 measured adatoms by a mean 12% of their bonds (0.41 eV), and RPBE erred by 5%. Against nine measured enthalpies of reactions among main-group gases, the bare electronic energies were off by a mean 2% (0.16 eV) in r²SCAN+rVV10, 8% in RPBE, 5% in rev-vdW-DF2 and 2% in HSE06. Against four of tungsten's fluorides, which also lack spin–orbit coupling, r²SCAN+rVV10 overbound by a mean 7% (0.9 eV). Removal energies haven't been checked against measurements, and aren't etch rates. They can jump by several eV between coverages, with how well the hole heals. Of about 1,600 whose remaining atoms another calculation also reached, a fifth were over 10% lower with the rest in its lowest known form. RPBE's removal energies can be far below the others'. In one test each on Si, TiN and HfO₂, relaxing the slabs in RPBE at its own volume raised them by 1, 5 and 19% (up to 0.65 eV), which closed under a fifth of that difference. A second search, twice as hard and from another seed, ended over 0.05 eV a cell above or below the first in 3 of 78 plain overlayers, and in 33 of 76 rebuilt layers. Those 33 differed by a median 3% of the mean reaction energy (0.04 eV), and four by over 10%. On the same structures and one k-point, VASP differed from our DFT code by a mean 0.7% in both 173 reaction energies (0.01 eV) and 100 removal energies (0.03 eV). Lower structures can still have been missed. A rebuilt layer's shift of levels depends on the structure that its search ended in, which all the methods share. In 76 such layers a second search moved it by a mean 22% (0.24 eV) in r²SCAN+rVV10, and by up to 2 eV, with a change of sign. It moved 78 plain overlayers' shifts by a mean 4%, and seven of those by 0.05 to 0.5 eV.", "lowest_structure_in_r²SCAN+rVV10": "Back bonds broken in the cell, besides those of the atoms that were exchanged: 1. Added atoms that lie beneath a neighbour: 0. New bonds among the surface's own atoms: 2 Hf–O.", "reaction_energies_eV (negative is downhill)": [{"reaction": "OH(surface) + HBr(g) → Br(surface) + H₂O(g)", "mean_from_the_starting_surface": {"r²SCAN+rVV10": -0.62, "RPBE": -0.56, "rev-vdW-DF2": -0.54, "HSE06": -0.59}, "methods_on_its_sign": "they agree", "mean_from_1_to_2_in_the_cell": {"r²SCAN+rVV10": -0.5, "RPBE": -0.46, "rev-vdW-DF2": -0.42, "HSE06": -0.42}}, {"reaction": "OH(surface) + 1/2 Br₂(g) → Br(surface) + 1/2 O₂(g) + 1/2 H₂(g)", "mean_from_the_starting_surface": {"r²SCAN+rVV10": 1.34, "RPBE": 1.33, "rev-vdW-DF2": 1.44, "HSE06": 1.48}, "methods_on_its_sign": "they agree"}], "the_modified_layer": {"about": "All in r²SCAN+rVV10, as means over each group. For the surface's own atoms, two numbers are the values before and after the modification. Bonds are judged by distance. A back bond joins two of the starting surface's atoms, other than H and terminal groups, and counts as broken once it's 25% longer or another atom has gone into it. ICOHP (more negative for a stronger covalent bond, and not a bond energy) and the bond order ICOBI come from our DFT code's own, still provisional projection, and compare only between bonds of the same elements. Bader's charges are left out where their basins are in doubt. Löwdin's depend on the projection, and show only trends.", "added_atoms": [{"atoms": "2 Br, bonded to 1 Hf", "height_over_those_Å": 2.3, "Bader_charge_e": -0.71, "Löwdin_charge_e": -0.46, "Br–Hf": {"length_Å": 2.673, "range_Å": [2.6, 2.75], "ICOHP_eV": -3.77, "ICOBI": 0.67}}], "lowest_and_highest_added_atom_over_the_starting_top_Å": [-1.66, 0.47], "mean_distance_to_the_nearest_like_added_atom_Å": {"Br": 6.0}, "the_surface's_atoms": [{"atoms": "2 Hf, bonded to 1 Br of the added atoms", "rise_Å": 0.14, "Bader_charge_e": [2.71, 2.67], "change_of_Löwdin_charge_e": -0.08, "back_bonds_an_atom": {"before": 6.0, "kept": 5.5, "broken": 0.5}, "kept_back_bonds": {"to": "O", "length_Å": [2.123, 2.17], "ICOHP_eV": [-4.64, -4.51], "ICOBI": [0.572, 0.566]}}], "broken_back_bonds_in_the_cell": 1}, "levels_eV": {"about": "The edges are the highest filled and lowest empty levels on the mesh, from the vacuum over the top face. The whole slab's are often states of its untreated back. They are a thin slab's, which may be surface states, and aren't the bulk's ionisation energy or electron affinity.", "edges": {"r²SCAN+rVV10": {"before": {"whole_slab": [-5.67, -1.39]}, "after": {"whole_slab": [-6.59, -2.5]}}, "HSE06": {"before": {"whole_slab": [-6.37, -1.06]}, "after": {"whole_slab": [-7.09, -2.14]}}}, "rise_of_the_vacuum_level_over_the_held_atoms'_potential": {"r²SCAN+rVV10": 1.0, "RPBE": 0.99, "rev-vdW-DF2": 0.96, "HSE06": 0.99}}, "other_structures": {"others_that_r²SCAN+rVV10_relaxed_to_within_0.01_to_0.2_eV_a_cell": 6, "some_with_other_sites_or_bonds (which needn't be the next lowest)": [{"r²SCAN+rVV10_energy_above_this_one_eV_a_cell": 0.06, "added_atoms": "2 Br bonded to 2 Hf. Broken bonds of the surface's own: 2. New ones: 2."}, {"r²SCAN+rVV10_energy_above_this_one_eV_a_cell": 0.13, "added_atoms": "1 Br bonded to 1 Hf; 1 Br bonded to 2 Hf. Broken bonds of the surface's own: 0."}]}, "structure": {"about": "Relaxed in r²SCAN+rVV10, in Cartesian Å, and without its 69 deepest atoms.", "cell": [[11.045, 0.0, 0.0], [-0.301, 10.819, 0.0], [0.0, 0.0, 32.0]], "added": ["Br 4.08 5.05 15.47", "Br 8.79 1.99 13.34"], "others": ["H 2.86 7.00 14.08", "H 2.70 3.04 13.83", "H 2.63 0.30 13.26", "O 3.03 6.76 13.16", "H 6.54 3.26 13.10", "H 5.59 10.13 13.06", "O 5.57 3.30 13.02", "H 0.86 8.80 12.95", "O 3.04 3.08 12.93", "Hf 4.46 5.07 12.89", "O 3.34 0.03 12.67", "O 6.21 0.12 12.65", "O 6.04 6.13 12.53", "O 0.92 8.59 12.01", "Hf 4.73 1.60 11.97", "O 0.91 4.96 11.82", "O 9.49 6.77 11.67", "Hf 2.04 6.71 11.35", "Hf 7.85 0.39 11.32", "O 9.51 10.46 11.28", "Hf 7.45 6.51 11.22", "O 3.44 5.27 11.17", "O 1.51 1.19 11.08", "Hf 1.90 3.24 11.07", "O 6.44 1.93 10.92", "O 7.87 8.55 10.92", "O 8.32 4.69 10.78", "Hf 10.01 8.54 10.71", "Hf 2.30 10.17 10.66", "Hf 10.32 5.11 10.64", "O 3.81 2.75 10.59", "O 4.43 0.17 10.51"]}, "run_times": ["r²SCAN+rVV10 relaxation of the starting surface in our DFT code, with other functionals' single points (105 atoms): 673 s on 16 vCPUs (AMD EPYC).", "r²SCAN+rVV10 relaxations of a gas in our DFT code, with other functionals' single points, 5 runs (2 to 3 atoms): 29 to 800 s each on 8 vCPUs (AMD EPYC).", "relaxations with the treatment undone, on the learned potential PET-MAD-S (1.6): 404 s on 16 vCPUs (AMD EPYC).", "HSE06 single points in our DFT code, from r²SCAN+rVV10's states, 2 runs (103 to 105 atoms): 54 to 58 s each on one H200.", "basin hopping on the learned potentials PET-MAD-XS and PET-MAD-S (1.6), 2 runs (103 atoms): 1,475 to 1,738 s each on 16 vCPUs (AMD EPYC, Intel Xeon).", "r²SCAN+rVV10 relaxations of a coverage's candidates in our DFT code, with other functionals' single points (103 atoms): 6,132 s on 16 vCPUs (Intel Xeon).", "relaxations with a learned potential, and not DFT (103 atoms): 2 s on one shared H100.", "a look for atoms to remove, on the learned potential PET-MAD-S (1.6): 2 s on 16 vCPUs (Intel Xeon)."]}